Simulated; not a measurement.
{"formula": "RhTe6I3", "space_group": "R-3c", "property": "effective masses", "method": {"name": "r²SCAN+rVV10 without spin–orbit coupling or phonons, as the bare bands' conductivity masses, averaged over each edge's carriers at 300 K", "program": "The DFT code and BoltzTraP2 26.3.1", "known_error": "We have no test on the edges of a gap that may lie between d levels, whose masses depend strongly on the functional."}, "notes": ["A carrier's mass is the harmonic mean over directions.", "The distance to the next band is the least at one k-point, among the states within 0.1 eV of the edge.", "Spin–orbit coupling on its heavy atoms can change the masses markedly.", "Coordinates of k are in the reciprocal axes of the conventional cell.", "The remaining notes are on the crystal's structure and ground state.", "Without spin–orbit coupling, a narrow gap in r²SCAN+rVV10 of a compound of Sb, Te, Hg or Tl can be too wide as well as too narrow.", "With spin–orbit coupling a gap in r²SCAN+rVV10 is usually too narrow, so it needn't be nearer the real one than the gap without."], "caution": "The crystal's structure or ground state is in some doubt; see the notes after the results.", "structure": {"cell": {"a": 15.436, "c": 9.989}, "sites": [["Rh", "6a", 0, 0, 0.25], ["Te", "36f", 0.0679, 0.1635, 0.095], ["I", "18e", 0.7319, 0, 0.25]], "relaxed_in": "r²SCAN+rVV10", "starting_structure": "a calculated one from the Materials Project"}, "values": {"electron_mass_mₑ": 0.32, "electron_masses_by_direction_mₑ": {"in the ab plane": 0.49, "along c": 0.19}, "electron_density_of_states_mass_mₑ": 0.72, "effective_density_of_conduction_states_at_300_K_per_cm3": 1.5e+19, "conduction_bottom_at": "zone-boundary point k = (0.5, 0.5, 0)", "distance_to_the_next_conduction_band_eV": 0.33, "hole_mass_mₑ": 0.52, "hole_masses_by_direction_mₑ": {"in the ab plane": 0.94, "along c": 0.27}, "hole_density_of_states_mass_mₑ": 2.6, "effective_density_of_valence_states_at_300_K_per_cm3": 1.1e+20, "valence_top_at": "zone-boundary point k = (0.5, 0.5, 0)", "distance_to_the_next_valence_band_eV": 0.0}, "ground_state": {"method": "r²SCAN+rVV10", "program": "dft", "energy_above_hull_meV_per_atom": 0, "magnetic_order": "none"}, "notes_on_the_results": {"notes": ["The remaining notes are on the crystal's structure and ground state.", "The ground state's band edges weren't searched for again with spin–orbit coupling, so its gap with that may be too wide."]}, "run_times": {"this_property": ["r²SCAN+rVV10 single point with band energies, 6 runs (20 atoms, 3×3×3 k-mesh): from 14 s (bands at 19 k-points) to 92 s (bands at 320 k-points) on 16 vCPUs (AMD EPYC), summing to 5.5 min.", "BoltzTraP2, band interpolation and Boltzmann transport (20 atoms, 9 bands, 625 irreducible k-points): 10 s on 4 vCPUs (Intel Xeon).", "Together these used 89 vCPU-minutes."]}}